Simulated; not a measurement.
{"formula": "KAc2IrO6(O2)", "space_group": "P2/m", "property": "relaxed structure and formation energy", "method": {"name": "r²SCAN", "program": "The DFT code, and the DFT code for spin–orbit coupling, in r²SCAN's locally collinear form", "known_error": "On oxides and halides in our tests, it missed measured formation enthalpies by 0.07 eV per atom and volumes by 1% on average."}, "notes": ["A learned potential took the relaxation's first steps, and DFT finished it. No distortion of lower symmetry was looked for, except any that an order of spins or orbitals brings, so the crystal may be unstable against one.", "The hull is built from a list of measured and predicted phases of these elements, in the same method. Most of those were relaxed by a learned potential and then loosely by DFT, which in a few left the potential's cell as it was.", "In our tests the cohesive energies of 22 transition metals missed by 0.4 eV per atom on average, and a compound carries its elements' errors in proportion.", "A label such as O1 counts that element's sites, in the structure's order.", "The formation energy is relative to bcc K, fcc Ac, fcc Ir and O₂ molecules.", "Our list of phases has no other structure of this formula, so none was compared.", "Actinium has no stable isotope, so this crystal is radioactive.", "Without a U, r²SCAN can turn an insulating oxide or halide with moments into a metal.", "The magnetic orders were compared without spin–orbit coupling, which is strong on Ir, and can change which is lowest.", "r²SCAN can give a metal moments that are too large, or that the real one lacks, and can choose the wrong order."], "caution": "Some of these results are doubtful; see the notes after them.", "values": {"formation_energy_eV_per_atom": -2.031, "energy_above_hull_meV_per_atom": 67, "cohesive_energy_eV_per_atom": 5.18, "band_gap_eV": 0.0, "states_at_fermi_level_per_eV_per_atom": 0.26, "unenhanced_sommerfeld_coefficient_mJ_per_K2_per_mol_of_atoms": 0.61, "density_g_per_cm3": 7.71, "volume_Å3_per_atom": 14.6, "magnetic_order": "antiferromagnetic", "kind_of_order_is_decided_in_this_method": false, "net_moment_μB_per_formula_unit": 0.0, "formation_energy_with_spin_orbit_eV_per_atom": -2.036, "band_gap_with_spin_orbit_eV": 0.0, "states_at_fermi_level_with_spin_orbit_per_eV_per_atom": 0.21, "dimensions_of_bonding": 3, "is_polar": false, "nearest_neighbours_Å": {"O–O": 1.46, "Ir–O": 1.9, "Ac–O": 2.57, "K–O": 2.78}, "neighbours": {"K": "12 O at 2.78 to 3.22 Å", "Ac": "10 O at 2.57 to 2.75 Å [1 more O at 3.56 Å]", "Ir": "6 O (4 at 1.90 and 2 at 1.91 Å) [IrO₆ octahedron, angles 86 to 94°]", "O1": "1 Ir at 1.91 Å, 2 Ac at 2.69 Å and 2 K at 2.92 and 3.13 Å", "O2": "1 O at 1.46 Å, 2 Ac at 2.57 and 2.60 Å and 2 K at 2.78 Å", "O3": "1 Ir at 1.90 Å, 3 Ac (1 at 2.64, 1 at 2.67 and 1 at 2.75 Å) and 1 K at 3.22 Å"}, "shortest_distances_of_other_pairs_Å": {"Ac–Ir": 3.34, "Ac–Ac": 3.69, "K–Ir": 3.82}, "lowest_mixture_of_other_formulas": [{"formula": "K2Ac2IrO7", "space_group": "R-3c", "share_of_atoms": 0.5, "formation_energy_eV_per_atom": -2.328, "structure_is_by_analogy": true}, {"formula": "Ac2IrO6", "space_group": "P2_1/c", "share_of_atoms": 0.375, "formation_energy_eV_per_atom": -2.481, "structure_is_from": "Alexandria"}, {"formula": "O2", "space_group": "C2/m", "share_of_atoms": 0.125, "formation_energy_eV_per_atom": -0.028, "structure_is_from": "the Materials Project"}], "energy_above_that_mixture_meV_per_atom": 67}, "structure": {"cell": {"a": 4.446, "b": 5.372, "c": 7.631, "beta": 105.95}, "sites": [["K", "1a", 0, 0, 0], ["Ac", "2n", 0.3789, 0.5, 0.7126], ["Ir", "1c", 0, 0, 0.5], ["O", "2m", 0.3354, 0, 0.7201], ["O", "2n", 0.1622, 0.5, 0.9958], ["O", "4o", 0.1869, 0.2578, 0.3959]], "relaxed_in": "r²SCAN", "before_relaxation": {"source": "a calculated one from the Alexandria database", "space_group": "P2/m", "cell": {"a": 4.465, "b": 5.413, "c": 7.707, "beta": 105.98}, "sites": [["K", "1a", 0, 0, 0], ["Ac", "2n", 0.3769, 0.5, 0.7114], ["Ir", "1c", 0, 0, 0.5], ["O", "2m", 0.3372, 0, 0.7207], ["O", "2n", 0.1638, 0.5, 0.9961], ["O", "4o", 0.1896, 0.2608, 0.3963]]}}, "notes_on_the_results": {"notes": ["The values with spin–orbit coupling rest on a further run, with no atom moved and the spins started along c. All the others leave it out. The states vary steeply with energy near the Fermi level, so their average can be far from the density at that level itself.", "The states at the Fermi level are averaged over about 0.1 eV. Its bands overlap so little that this average may be what gives it most of them, so they and the Sommerfeld coefficient are only rough.", "Through its 10 O, Ac shares faces with 2 Ac and 2 Ir, edges with 3 Ac, and corners with 2 Ac and 2 Ir. Through its 6 O, Ir shares faces with 4 Ac, and corners with 4 Ac. That count leaves out K.", "The magnetic order is undecided, since the lowest states are too close to rank with confidence.", "It has no gap, as the valence and conduction bands overlap, by at least 0.08 eV.", "With spin–orbit coupling any gap is at most 0.04 eV.", "The spins' common axis was held where it started, and another may be lower in energy.", "With spin–orbit coupling, Ir's spin density can point many ways within each atom, and r²SCAN has no unique form for that. The run with it takes the locally collinear form, which follows the spin's direction at each point. The gap and Ir's spin can depend strongly on that choice, and on the code. The projected form, which is the DFT code's default and takes only the spin along one axis, tends to give narrower gaps, and the multicollinear form wider ones. None is known to be the most accurate. We haven't tested this form's energies or densities of states against another code."]}, "run_times": {"relaxation_and_ground_state": ["The learned potential PET-MAD, first guess at the structure, which DFT may not use (12 atoms): 19 s on 4 vCPUs (AMD EPYC).", "r²SCAN single point, 2 runs (12 atoms): 37 s (162 k-points, light settings) and 42 s (60 k-points, spin-polarised) on 4 vCPUs (Intel Xeon).", "r²SCAN single point, 19 runs (spin-polarised): from 17 s (12 atoms, 168 k-points, light settings) to 2.3 min (24 atoms, 270 k-points) on 16 vCPUs, summing to 14 min.", "r²SCAN relaxation, 2 runs (spin-polarised): 2.9 min (12 atoms, 216 k-points, 9 steps) and 5.0 min (24 atoms, 147 k-points, 7 steps) on 16 vCPUs (Intel Xeon).", "r²SCAN single point with band energies, 3 runs (24 atoms, 270 k-points, spin-polarised): from 86 s (bands at 15 k-points) to 5.0 min (bands at 206 k-points) on 16 vCPUs (Intel Xeon), summing to 8.3 min.", "r²SCAN single point with band energies (24 atoms, 70 k-points, bands at 16 k-points, with the density of states on a finer mesh, spin-polarised): 80 s on 16 vCPUs (Intel Xeon).", "r²SCAN+SOC single point with band energies (24 atoms, 70 k-points, bands at 16 k-points, with a search for the band edges over many further k-points, with the density of states on a finer mesh): 3.9 min on 16 vCPUs (AMD EPYC).", "Together these used 9.5 vCPU-hours."]}}